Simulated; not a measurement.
{"material": "amorphous SiO₂/largely crystalline HfO₂ with an oxide layer of 50% Ba and 50% Po", "family": "dipole layers between amorphous silica and largely crystalline hafnia", "design": {"dopant": "Ba", "codopant": "Po", "share": 50}, "added_cations_1e14_per_cm2": {"Ba": 3.63, "Po": 3.63}, "method": "Learned potentials made this structure. NEP89 quenched the two films, and PET-MAD relaxed them, and then, with every mass set to 25 u, melted the middle of the stack at 5000 K, held it at 3200 K for 4.5 ps, cooled it to 1400 K in 9 ps and then to 100 K, and relaxed it. r²SCAN at 500 eV (PAW, Γ point, dipole correction) then relaxed it for up to 12 steps, towards 0.12 eV/Å. Atoms tagged 0 stayed where the potentials put them, and those tagged 2 moved as one body. The undoped stacks' and crystalline oxides' values were calculated beforehand in the DFT code, with the same PAW files. A threshold shift is the vacuum step of a blank, which is the same stack with a layer of HfO₂, less this stack's.", "check_against_measurements": "This method missed its check: for six elements, differences between mean shifts were 0.32 V off, where 0.25 was allowed and predicting no change gives 0.44. That supports a large change's direction, and not its size. The other quantities are unchecked. No measured shift was compared for Ba. No measured shift was compared for Po.", "limits": "There is no silicon channel, gate metal or fixed charge, and the layer was put at the interface by hand. The potentials have no explicit long-range electrostatics. PET-MAD's energies favour large dipoles more than r²SCAN's do, so it probably exaggerates differences between layers. The slab's free faces can set its gap. The melt's height is fixed by an assumed volume for each oxide, which the added thickness mostly repeats.", "note": "This is one small glass. Its step scatters from glass to glass by 0.6 to 1.2 V, depending on the layer, so only the mean of many is a prediction. A state's shares are as the DFT code divides it among the atoms, and another division would give other shares.", "zero_of_the_shifts": "The blank only adds HfO₂ to HfO₂, which should shift nothing, yet its vacuum step lies 0.26 ± 0.05 V from that of the stack with no layer, for an unknown cause. So the zero of these shifts is unsure by about that much, and those from the blank were mostly more negative than the measured ones.", "threshold_shift_of_all_cells_V": {"mean": -1.152, "standard_error": 0.073, "cells": 127, "mean_from_the_stack_with_no_layer": -0.888}, "r2SCAN": {"vacuum_step_hafnia_less_silica_eV": -0.48, "slab_gap_eV": 3.119, "highest_filled_state_shares": {"O": 0.94, "Si": 0.0, "Hf": 0.06, "Po": 0.0, "Ba": 0.0}, "lowest_empty_state_shares": {"O": 0.47, "Si": 0.02, "Hf": 0.01, "Po": 0.48, "Ba": 0.01}, "threshold_shift_V": -0.287, "largest_force_left_eV_per_angstrom": 0.987, "dopants": {"Ba": {"effective_coordination_number": 6.3, "oxygen_bond_angstrom": 2.779, "share_of_its_oxygens_on_Si": 0.42, "share_of_its_oxygens_on_Hf": 0.67}, "Po": {"effective_coordination_number": 3.3, "oxygen_bond_angstrom": 2.047, "share_of_its_oxygens_on_Si": 0.33, "share_of_its_oxygens_on_Hf": 0.67}}, "Si_O_Si_bridges": 43, "oxygens_on_one_Si": 10, "O_O_bonds": 0}, "structure_from_the_learned_potentials": {"cell_angstrom": [10.5, 10.5, 30.0], "elements": "O Si Si O O Si Si O O Si O O O O O O Si Si O O O O O Si O O O O O Si O O Si Si Si O O O O O Si O Si O O Si O Si O O O O O O Si Si Si O Si O Si O O O O O Si Si Si O O O O O Hf O O O O O Hf O Hf O Hf O O O O Hf O O O O O Hf O Hf Hf O Hf O O Hf Hf O O O O Hf O O Hf O O Hf Hf O Hf Hf O Hf Hf O O O Hf O O O O Hf O Hf O O Hf Hf O O O O O O Po O O O Ba O O Ba O Po O O Po O O Ba Po O Ba O", "tags": "10001001011011011111001100001111101001110010110010011001110010110010011122221221212122121122222112222121121211221221121211111121211221122211111111111111111111111111", "positions_angstrom": [[1.276, 3.976, 10.868], [0.858, 0.258, 6.688], [0.683, 7.931, 6.34], [0.767, 7.976, 7.971], [7.15, 2.195, 12.572], [5.648, 7.048, 6.595], [1.409, 3.101, 6.753], [2.814, 5.098, 12.983], [6.904, 7.275, 5.543], [3.147, 1.461, 11.887], [1.221, 8.404, 12.225], [8.52, 2.298, 8.216], [4.728, 1.873, 11.815], [6.092, 10.202, 12.08], [2.857, 6.079, 8.06], [9.374, 9.675, 12.668], [1.702, 5.236, 11.818], [6.205, 1.248, 11.616], [0.349, 5.548, 12.691], [2.313, 8.934, 9.949], [10.346, 3.455, 6.495], [1.143, 9.414, 5.806], [9.439, 10.146, 16.831], [10.139, 8.729, 11.692], [4.306, 6.373, 5.939], [8.108, 4.556, 6.994], [7.948, 8.412, 7.627], [8.141, 2.042, 5.743], [9.456, 7.248, 11.41], [7.742, 2.629, 9.593], [8.306, 4.788, 12.343], [2.352, 6.282, 10.708], [6.378, 7.25, 10.089], [8.178, 8.204, 6.007], [5.639, 8.663, 12.507], [1.36, 10.481, 8.211], [1.685, 6.778, 5.812], [2.575, 1.826, 10.436], [6.421, 8.846, 9.592], [2.795, 10.446, 12.146], [8.206, 0.493, 6.296], [6.148, 6.028, 7.743], [8.556, 3.135, 12.367], [6.993, 0.261, 7.391], [0.385, 8.181, 15.893], [2.599, 8.954, 11.541], [1.627, 2.932, 8.34], [8.802, 3.104, 6.819], [10.234, 9.331, 10.142], [5.395, 8.51, 7.324], [6.852, 3.969, 9.245], [8.84, 2.846, 10.768], [4.87, 6.605, 9.866], [9.749, 0.4, 6.81], [2.838, 5.842, 6.466], [2.254, 3.255, 9.782], [9.305, 6.076, 12.499], [8.858, 6.83, 13.866], [6.639, 9.308, 8.06], [1.596, 1.596, 6.12], [9.538, 8.526, 16.736], [2.412, 4.269, 6.18], [4.023, 8.326, 12.157], [6.736, 1.44, 10.092], [9.667, 7.594, 5.817], [8.064, 9.692, 5.302], [3.466, 5.86, 9.563], [0.899, 9.18, 9.062], [7.376, 5.182, 8.312], [7.636, 6.319, 9.538], [9.959, 7.713, 18.102], [3.572, 4.22, 9.679], [4.566, 6.523, 22.887], [4.236, 8.272, 24.698], [3.087, 10.023, 24.272], [7.044, 4.773, 24.652], [8.164, 4.996, 20.216], [9.489, 8.276, 24.695], [7.087, 10.026, 22.692], [8.966, 2.324, 20.002], [0.423, 1.273, 23.166], [7.893, 2.021, 16.913], [5.68, 4.772, 23.174], [3.739, 6.432, 18.427], [3.09, 3.022, 24.27], [1.792, 4.778, 24.648], [8.457, 7.584, 20.445], [7.093, 6.517, 22.69], [6.517, 3.348, 18.799], [8.837, 9.492, 20.759], [4.563, 3.023, 22.879], [4.562, 10.026, 22.888], [9.814, 6.526, 22.882], [1.791, 1.273, 24.638], [9.488, 4.778, 24.698], [6.718, 6.488, 20.573], [6.706, 6.501, 18.53], [8.343, 6.523, 24.275], [5.678, 1.275, 23.177], [9.486, 1.269, 24.694], [8.341, 3.024, 24.28], [3.178, 0.622, 19.9], [1.838, 3.027, 22.686], [0.679, 2.924, 20.053], [4.224, 2.221, 19.655], [7.093, 3.023, 22.694], [4.021, 3.268, 17.833], [9.814, 3.027, 22.89], [7.718, 10.338, 19.376], [9.082, 1.024, 18.324], [9.808, 10.023, 22.877], [7.047, 8.273, 24.644], [5.906, 2.427, 16.933], [1.838, 10.02, 22.685], [1.842, 6.522, 22.686], [7.269, 3.131, 20.639], [7.642, 4.895, 17.945], [4.232, 1.277, 24.698], [9.902, 6.2, 19.81], [3.09, 6.522, 24.273], [5.013, 1.016, 18.001], [1.613, 9.893, 20.394], [3.952, 5.036, 16.948], [4.473, 6.081, 15.11], [2.603, 3.393, 19.976], [8.365, 5.389, 16.098], [0.429, 4.777, 23.171], [0.3, 4.761, 20.982], [1.794, 8.275, 24.642], [0.778, 1.254, 21.111], [2.944, 3.704, 15.54], [8.341, 10.022, 24.274], [7.044, 1.277, 24.653], [1.574, 7.666, 17.533], [8.03, 8.219, 16.099], [4.234, 4.769, 24.693], [0.427, 8.276, 23.167], [5.676, 8.274, 23.174], [9.688, 4.941, 18.268], [5.755, 1.738, 20.93], [3.044, 8.276, 20.632], [0.267, 8.386, 21.108], [0.406, 2.11, 18.166], [5.779, 8.135, 21.063], [2.831, 7.182, 14.643], [9.482, 2.723, 13.576], [3.096, 8.493, 16.177], [1.978, 9.352, 18.411], [2.513, 0.853, 16.832], [2.056, 6.022, 16.226], [6.47, 7.509, 11.695], [0.059, 4.095, 15.616], [5.733, 4.765, 21.074], [2.993, 6.299, 20.495], [5.133, 2.006, 15.127], [5.913, 4.532, 16.581], [4.156, 3.538, 13.965], [10.212, 10.214, 19.533], [2.679, 2.292, 13.206], [5.096, 9.146, 18.86], [7.182, 6.702, 15.007], [6.042, 8.531, 14.05], [8.16, 0.276, 14.437], [1.366, 6.477, 19.26]]}, "structure_after_r2SCAN": {"cell_angstrom": [10.5, 10.5, 30.0], "elements": "O Si Si O O Si Si O O Si O O O O O O Si Si O O O O O Si O O O O O Si O O Si Si Si O O O O O Si O Si O O Si O Si O O O O O O Si Si Si O Si O Si O O O O O Si Si Si O O O O O Hf O O O O O Hf O Hf O Hf O O O O Hf O O O O O Hf O Hf Hf O Hf O O Hf Hf O O O O Hf O O Hf O O Hf Hf O Hf Hf O Hf Hf O O O Hf O O O O Hf O Hf O O Hf Hf O O O O O O Po O O O Ba O O Ba O Po O O Po O O Ba Po O Ba O", "tags": "10001001011011011111001100001111101001110010110010011001110010110010011122221221212122121122222112222121121211221221121211111121211221122211111111111111111111111111", "positions_angstrom": [[1.385, 3.916, 10.881], [0.858, 0.258, 6.688], [0.683, 7.931, 6.34], [0.767, 7.976, 7.971], [7.06, 2.193, 12.542], [5.648, 7.048, 6.595], [1.409, 3.101, 6.753], [2.926, 5.096, 13.005], [6.904, 7.275, 5.543], [3.058, 1.44, 11.871], [1.194, 8.352, 12.211], [8.52, 2.298, 8.216], [4.653, 1.803, 11.856], [6.095, 10.188, 12.017], [2.857, 6.079, 8.06], [9.312, 9.567, 12.7], [1.821, 5.172, 11.842], [6.132, 1.244, 11.578], [0.428, 5.456, 12.652], [2.303, 8.922, 9.93], [10.346, 3.455, 6.495], [1.143, 9.414, 5.806], [9.25, 9.877, 16.768], [10.11, 8.674, 11.698], [4.306, 6.373, 5.939], [8.108, 4.556, 6.994], [7.948, 8.412, 7.627], [8.141, 2.042, 5.743], [9.45, 7.18, 11.422], [7.717, 2.609, 9.586], [8.336, 4.729, 12.238], [2.399, 6.232, 10.701], [6.39, 7.238, 10.089], [8.178, 8.204, 6.007], [5.567, 8.678, 12.445], [1.36, 10.481, 8.211], [1.685, 6.778, 5.812], [2.636, 1.757, 10.35], [6.428, 8.834, 9.59], [2.676, 10.432, 12.153], [8.206, 0.493, 6.296], [6.148, 6.028, 7.743], [8.5, 3.068, 12.361], [6.993, 0.261, 7.391], [0.221, 7.92, 15.876], [2.547, 8.944, 11.523], [1.627, 2.932, 8.34], [8.802, 3.104, 6.819], [10.232, 9.295, 10.153], [5.395, 8.51, 7.324], [6.852, 3.969, 9.245], [8.814, 2.727, 10.777], [4.896, 6.581, 9.854], [9.749, 0.4, 6.81], [2.838, 5.842, 6.466], [2.32, 3.214, 9.758], [9.396, 5.964, 12.463], [9.004, 6.532, 13.939], [6.639, 9.308, 8.06], [1.596, 1.596, 6.12], [9.316, 8.253, 16.63], [2.412, 4.269, 6.18], [3.995, 8.351, 12.04], [6.647, 1.461, 10.052], [9.667, 7.594, 5.817], [8.064, 9.692, 5.302], [3.495, 5.828, 9.548], [0.899, 9.18, 9.062], [7.376, 5.182, 8.312], [7.651, 6.319, 9.528], [9.563, 7.319, 17.955], [3.632, 4.187, 9.619], [3.775, 6.02, 22.778], [3.445, 7.769, 24.588], [2.296, 9.52, 24.163], [6.254, 4.27, 24.542], [7.448, 4.587, 20.078], [8.698, 7.772, 24.586], [6.296, 9.523, 22.583], [8.269, 1.814, 20.002], [-0.368, 0.77, 23.056], [7.073, 1.121, 16.778], [4.889, 4.269, 23.064], [3.018, 6.342, 18.476], [2.299, 2.519, 24.16], [1.001, 4.275, 24.539], [7.616, 7.154, 20.092], [6.302, 6.014, 22.581], [6.202, 2.824, 18.552], [8.062, 9.004, 20.643], [3.772, 2.52, 22.77], [3.771, 9.522, 22.778], [9.024, 6.023, 22.773], [1.0, 0.77, 24.529], [8.697, 4.275, 24.589], [5.942, 5.978, 20.401], [5.669, 5.836, 18.334], [7.552, 6.02, 24.166], [4.887, 0.772, 23.067], [8.695, 0.766, 24.584], [7.551, 2.521, 24.171], [2.42, 0.241, 20.068], [1.047, 2.524, 22.576], [-0.071, 2.482, 20.055], [3.407, 1.867, 19.648], [6.302, 2.52, 22.584], [3.642, 3.311, 18.114], [9.023, 2.524, 22.78], [6.97, 9.9, 19.279], [8.398, 0.57, 18.285], [9.017, 9.52, 22.768], [6.256, 7.769, 24.534], [5.233, 1.924, 16.892], [1.047, 9.517, 22.575], [1.051, 6.019, 22.576], [6.583, 2.696, 20.521], [7.023, 4.496, 17.738], [3.441, 0.774, 24.588], [9.229, 5.831, 19.744], [2.299, 6.019, 24.164], [3.924, 0.762, 17.894], [0.872, 9.477, 20.379], [3.754, 4.92, 17.062], [4.462, 6.192, 15.389], [1.813, 3.027, 19.964], [7.759, 5.15, 15.914], [-0.362, 4.274, 23.061], [-0.513, 4.31, 20.91], [1.004, 7.772, 24.533], [-0.024, 0.764, 21.042], [2.842, 3.622, 15.603], [7.55, 9.519, 24.165], [6.253, 0.774, 24.543], [1.227, 7.25, 17.642], [7.834, 7.989, 15.904], [3.444, 4.266, 24.583], [-0.364, 7.773, 23.058], [4.885, 7.771, 23.064], [9.016, 4.646, 18.123], [5.035, 1.325, 20.75], [2.231, 7.874, 20.728], [-0.575, 7.834, 20.986], [-0.325, 1.724, 18.161], [4.939, 7.557, 20.956], [2.837, 7.132, 14.813], [9.336, 2.694, 13.648], [2.864, 8.385, 16.361], [1.386, 9.002, 18.433], [1.515, 0.288, 16.662], [1.905, 5.872, 16.135], [6.455, 7.5, 11.703], [-0.236, 4.234, 15.553], [4.965, 4.257, 20.923], [2.291, 5.926, 20.54], [4.696, 1.592, 14.966], [5.484, 3.906, 16.314], [4.078, 3.359, 14.097], [9.459, 9.712, 19.459], [2.518, 2.326, 13.102], [4.333, 8.93, 18.9], [7.088, 6.572, 14.661], [5.864, 8.552, 14.007], [7.809, 0.088, 14.429], [0.723, 5.978, 19.259]]}, "run_times": ["melt and quench of 2 cells with the learned potential PET-MAD, 64 runs (164 atoms): 2,503 to 6,316 s each on 4 vCPUs (AMD EPYC, Intel Xeon).", "r²SCAN relaxation, 127 runs (164 atoms): 469 to 2,619 s each on 16 vCPUs (AMD EPYC, Intel Xeon).", "HSE06 single point, 4 runs (164 atoms): 750 to 1,124 s each on 16 vCPUs (AMD EPYC, Intel Xeon)."]}